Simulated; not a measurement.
{"formula": "La3MgCo8", "space_group": "R3m", "property": "magnetic ground state among collinear orders", "method": {"name": "r²SCAN", "program": "dft", "known_error": "On metals of V to Ni other than oxides and halides in our tests, it told rightly whether a magnet has a net moment or is an antiferromagnet in 82 of 96, made strong magnets' net moments 14% too large on average, and gave moments to 13 of 22 that have no magnetic order. Its competing phases and elements may have used any of our builds. Put on one zero, their energies agreed within 0.13 meV per atom in nine of ten, but about one magnetic run in fifty ended in another state."}, "notes": ["The moments are spins alone, and a site's is that within a sphere whose radius is about 0.4 of its atom's shortest bond.", "A label such as La1 counts that element's sites, in the structure's order.", "Moments that are too large can reverse the polarisation's sign, as they do in iron.", "r²SCAN puts the magnetic metals Cr, Fe and Co too low in energy beside many of their compounds, so one that has been made can seem unstable, most of all where that element is among its competing phases.", "In our tests r²SCAN made most magnetic metals' net moments too large, a few by over half. A weak moment can be several times too large, and even a large one may not be real."], "caution": "Some of these results are doubtful; see the notes after them.", "structure": {"cell": {"a": 5.026, "c": 26.643}, "sites": [["La", "3a", 0, 0, 0], ["La", "3a", 0, 0, 0.1247], ["La", "3a", 0, 0, 0.5053], ["Mg", "3a", 0, 0, 0.6241], ["Co", "3a", 0, 0, 0.3012], ["Co", "3a", 0, 0, 0.8144], ["Co", "9b", 0.1683, 0.8317, 0.3933], ["Co", "9b", 0.1586, 0.8414, 0.9008]], "relaxed_in": "r²SCAN", "starting_structure": "a guess, made by putting other elements into a known structure and scaling its cell"}, "values": {"magnetic_order": "ferrimagnetic", "kind_of_order_is_decided_in_this_method": true, "net_moment_μB_per_formula_unit": 2.9, "magnetisation_T": 0.17, "site_moments_μB": {"La1": 0.04, "La2": 0.03, "La3": -0.19, "Mg": -0.06, "Co1": 1.72, "Co2": 1.29, "Co3": -1.6, "Co4": 1.73}, "spin_polarisation_at_fermi_level_percent": -35, "list_of_orders": [{"order": "the ground state's order (spins opposed in none of the Co1–Co4 pairs at 2.35 Å, none of the Co3–Co3 pairs at 2.49 Å, none of the Co2–Co4 pairs at 2.68 Å, all of the Co2–Co3 pairs at 2.75 Å and all of the Co1–Co3 pairs at 2.86 Å)", "energy_meV_per_magnetic_atom": -26}, {"order": "spins opposed in none of the Co1–Co4 pairs at 2.35 Å, none of the Co3–Co3 pairs at 2.49 Å, none of the Co2–Co4 pairs at 2.68 Å, all of the Co2–Co3 pairs at 2.75 Å and none of the Co1–Co3 pairs at 2.86 Å", "energy_meV_per_magnetic_atom": -14.6}, {"order": "spins opposed in none of the Co1–Co4 pairs at 2.35 Å, none of the Co3–Co3 pairs at 2.49 Å, all of the Co2–Co4 pairs at 2.68 Å, none of the Co2–Co3 pairs at 2.75 Å and all of the Co1–Co3 pairs at 2.86 Å", "energy_meV_per_magnetic_atom": -0.6}, {"order": "parallel spins", "energy_meV_per_magnetic_atom": 0}, {"order": "spins opposed in all of the Co1–Co4 pairs at 2.35 Å, none of the Co3–Co3 pairs at 2.49 Å, all of the Co2–Co4 pairs at 2.68 Å, none of the Co2–Co3 pairs at 2.75 Å and none of the Co1–Co3 pairs at 2.86 Å", "energy_meV_per_magnetic_atom": 37}]}, "ground_state": {"method": "r²SCAN", "program": "dft", "energy_above_hull_meV_per_atom": 127}, "notes_on_the_results": {"notes": ["By their coarse meshes of k-points, the list's energies can be several meV off.", "The polarisation is averaged over about 0.1 eV, and is negative since it favours the minority spin.", "Spins are parallel out to 2.68 Å, and opposed in all of the Co2–Co3 pairs at 2.75 Å and in all of the Co1–Co3 pairs at 2.86 Å.", "This is the lowest state found from 29 collinear starts. The list's distances and energies, per Co, are from rougher runs with fewer k-points, on one structure close to the final one. With the two compared states relaxed and with the full k-points, this state lies 11.5 meV per Co below parallel spins. The list leaves out further states, from +45 up."]}}